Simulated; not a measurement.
{"formula": "LiBeAs", "space_group": "P4/nmm", "property": "phonon spectrum", "method": {"name": "harmonic phonons by finite displacements in r²SCAN", "program": "The DFT code for the forces and phonopy 4.13 for the interpolation, with our own scripts for the force constants and sums", "known_error": "In our tests of r²SCAN on insulators without moments, the highest optical frequency at Γ, without any longitudinal shift, was typically 1.3% from the measured one (91 crystals) and the entropy at 298 K 1.2% (62), with nine in ten within about 6 and 4%, but one soft polar mode was 30% too low."}, "notes": ["The force constants are from frozen waves at 10 distinct wavevectors, on a superlattice that is at least 14 Å across.", "The LO–TO splitting is from Born charges and ε∞ found by perturbation theory with r²SCAN.", "The optical frequencies at Γ are without the shift of the longitudinal modes.", "The sums over the modes are given whether or not the crystal survives to each temperature, and leave out anharmonicity and thermal expansion.", "An instability between the calculated wavevectors could be missed, as could a weak one to a uniform strain.", "The Debye temperature is that of a Debye spectrum with the same mean frequency, and can lie far from the usual one, which rests on the sound waves.", "The dispersion's lines are in the reciprocal axes of the conventional cell, and run from Γ up to the wave that doubles the primitive cell. A point with * is interpolated, which is least sure for the lowest branches, and can make a real mode imaginary. At ζ = 0 the longitudinal modes have their shift for that direction.", "The remaining notes are on the crystal's structure and ground state.", "The gap in r²SCAN is typically 20 to 30% too narrow, by our tests."], "caution": "The crystal's structure or ground state is in some doubt; see the notes after the results.", "structure": {"origin_choice": 2, "cell": {"a": 3.738, "c": 6.193}, "sites": [["Li", "2c", 0.25, 0.25, 0.3494], ["Be", "2a", 0.75, 0.25, 0], ["As", "2c", 0.25, 0.25, 0.7776]], "relaxed_in": "r²SCAN", "starting_structure": "a measured one from the Crystallography Open Database"}, "values": {"has_imaginary_modes": false, "highest_frequency_cm-1": 571, "optical_frequencies_at_gamma_cm-1": [123, 123, 206, 215, 215, 250, 250, 282, 324, 369, 369, 422, 425, 425, 570], "highest_longitudinal_frequency_at_gamma_cm-1": 571, "frequencies_at_zone_boundary_cm-1": {"Z": [61, 61, 103, 115, 115, 196, 215, 215, 243, 243, 320, 362, 370, 370, 422, 422, 423, 571], "R": [103, 103, 106, 106, 204, 204, 223, 223, 235, 235, 319, 319, 418, 418, 418, 418, 525, 525], "X": [104, 104, 133, 133, 196, 196, 226, 226, 243, 243, 307, 307, 409, 409, 414, 414, 499, 499], "M": [133, 133, 158, 158, 188, 188, 211, 211, 277, 277, 298, 298, 383, 383, 397, 397, 513, 513], "A": [150, 150, 155, 155, 164, 164, 239, 239, 254, 254, 299, 299, 383, 383, 398, 398, 504, 504]}, "dispersion_cm-1": {"(ζ, 0, 0)": {"ζ = 0": [0, 0, 0, 123, 123, 206, 215, 249, 250, 250, 282, 324, 369, 422, 425, 425, 443, 570], "ζ = 1/8*": [17, 34, 72, 124, 144, 202, 214, 247, 250, 250, 287, 323, 374, 408, 424, 427, 457, 553], "ζ = 1/4*": [44, 72, 125, 125, 179, 193, 213, 244, 247, 248, 294, 320, 386, 395, 421, 429, 476, 520], "ζ = 3/8*": [77, 107, 120, 145, 190, 196, 217, 238, 243, 245, 301, 314, 398, 402, 419, 421, 491, 503], "ζ = 1/2": [104, 104, 133, 133, 196, 196, 226, 226, 243, 243, 307, 307, 409, 409, 414, 414, 499, 499]}, "(ζ, ζ, 0)": {"ζ = 0": [0, 0, 0, 123, 123, 206, 215, 249, 250, 250, 282, 324, 369, 422, 425, 425, 443, 570], "ζ = 1/8*": [47, 65, 80, 141, 147, 200, 212, 238, 253, 257, 288, 323, 364, 421, 425, 430, 447, 536], "ζ = 1/4": [91, 112, 139, 168, 169, 193, 213, 222, 249, 264, 289, 320, 371, 405, 406, 434, 467, 480], "ζ = 3/8*": [123, 131, 156, 159, 185, 188, 213, 216, 262, 272, 294, 309, 380, 389, 393, 406, 497, 498], "ζ = 1/2": [133, 133, 158, 158, 188, 188, 211, 211, 277, 277, 298, 298, 383, 383, 397, 397, 513, 513]}, "(0, 0, ζ)": {"ζ = 0": [0, 0, 0, 123, 123, 206, 215, 215, 250, 250, 324, 366, 369, 369, 422, 425, 425, 570], "ζ = 1/8*": [23, 23, 37, 121, 121, 205, 213, 213, 251, 251, 323, 366, 369, 369, 422, 425, 425, 571], "ζ = 1/4*": [43, 43, 70, 117, 117, 203, 211, 211, 251, 251, 320, 365, 369, 369, 423, 424, 424, 571], "ζ = 3/8*": [56, 56, 94, 115, 115, 198, 213, 213, 246, 246, 319, 363, 369, 369, 423, 423, 423, 571], "ζ = 1/2": [61, 61, 103, 115, 115, 196, 215, 215, 243, 243, 320, 362, 370, 370, 422, 422, 423, 571]}}, "density_of_states": {"bin_width_cm-1": 40, "percent_of_modes": [0, 2, 7, 12, 11, 13, 10, 10, 1, 9, 13, 3, 7, 1, 0]}, "mean_frequency_cm-1": 278, "mean_frequency_by_element_cm-1": {"Li": 262, "Be": 413, "As": 161}, "debye_temperature_of_the_mean_frequency_K": 534, "widest_gap_cm-1": 0, "zero_point_energy_meV_per_atom": 51.8, "vibrational_free_energy_meV_per_atom": {"50 K": 52, "100 K": 50, "200 K": 39, "298 K": 20, "600 K": -79, "1000 K": -267}, "vibrational_entropy_J_per_K_mol_atoms": {"50 K": 1.3, "100 K": 5.4, "200 K": 15.0, "298 K": 22.8, "600 K": 38.7, "1000 K": 51.1}, "isochoric_heat_capacity_J_per_K_mol_atoms": {"50 K": 3.1, "100 K": 9.6, "200 K": 17.8, "298 K": 21.1, "600 K": 23.9, "1000 K": 24.5}, "isochoric_specific_heat_at_298_K_J_per_g_K": 0.697, "mean_on_site_force_constant_N_per_m": {"Li": 30, "Be": 94, "As": 140}, "rms_displacement_along_one_axis_at_298_K_Å": {"Li": 0.145, "Be": 0.101, "As": 0.084}, "rms_displacement_along_one_axis_at_0_K_Å": {"Li": 0.1, "Be": 0.071, "As": 0.041}, "rms_displacement_by_axis_at_298_K_Å": {"Li": {"c": 0.128, "perpendicular to c": 0.153}, "Be": {"c": 0.102, "perpendicular to c": 0.101}, "As": {"c": 0.084, "perpendicular to c": 0.084}}}, "ground_state": {"method": "r²SCAN", "program": "dft", "energy_above_hull_meV_per_atom": 0, "magnetic_order": "none"}, "notes_on_the_results": {"notes": ["The zone's boundary is listed only where a wave doubles the cell. The softest mode there has 86% of its kinetic energy on As and 11% on Be, and moves the atoms mostly perpendicular to c.", "The spectrum has no gap wider than 6 cm⁻¹.", "The remaining notes are on the crystal's structure and ground state.", "Learned potentials relaxed some other structures of this formula and put them higher, and DFT didn't calculate them, so one may still be lower."]}, "run_times": {"this_property": ["r²SCAN single point, 7 runs (6 atoms, 512 k-points): 9 to 22 s each on 4 vCPUs (AMD EPYC), summing to 2.1 min.", "r²SCAN single point, 30 runs: from 9 s (12 atoms, 256 k-points) to 32 s (24 atoms, 128 k-points) on 16 vCPUs (AMD EPYC), summing to 10 min.", "r²SCAN DFPT permittivity and Born charges with their ground state (6 atoms, 150 k-points, 600-point k-mesh for the density and further k-points of its own for the field's response): 16 s on 4 vCPUs (AMD EPYC 9R45).", "phonopy, phonon spectrum and thermal properties from given force constants (6 atoms): 2 s on 4 vCPUs (AMD EPYC).", "phonopy, phonon density of states from given force constants (6 atoms): 2 s on 4 vCPUs (AMD EPYC).", "phonopy, phonon dispersion from given force constants (6 atoms): 2 s on 4 vCPUs (AMD EPYC).", "Together these used 2.9 vCPU-hours."]}}